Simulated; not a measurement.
{"formula": "Ag5Br7", "space_group": "P-1", "property": "plasma frequency and Fermi velocity", "method": {"name": "r²SCAN+rVV10", "program": "The DFT code and BoltzTraP2 26.3.1", "known_error": "In our tests on 28 metals, its plasma frequencies missed the measured ones by 13% in the median and were mostly too high, most of all in the magnets Fe and FeSn, at 1.7 and 2.6 times the measured."}, "notes": ["BoltzTraP2 interpolated the bands from 1010 irreducible k-points. The sums over the Fermi surface are at 300 K, without spin–orbit coupling. The plasma frequency is Drude's, unscreened. All electrons are taken to have one mean free path λ, which isn't calculated. Correlations that make electrons heavier are left out."], "caution": "Some of these results are doubtful; see the notes after them.", "structure": {"cell": {"a": 3.827, "b": 6.641, "c": 12.74, "alpha": 75.39, "beta": 81.85, "gamma": 75.12}, "sites": [["Ag", "1a", 0, 0, 0], ["Ag", "2i", 0.1983, 0.4, 0.1646], ["Ag", "2i", 0.3637, 0.2229, 0.5814], ["Br", "1b", 0, 0, 0.5], ["Br", "2i", 0.1965, 0.8982, 0.7893], ["Br", "2i", 0.2706, 0.5388, 0.3594], ["Br", "2i", 0.3744, 0.3047, 0.9278]], "relaxed_in": "r²SCAN+rVV10", "starting_structure": "a calculated one from the Alexandria database"}, "values": {"plasma_frequency_eV": 2.07, "rms_fermi_velocity_1e5_m_per_s": 2.78, "resistivity_times_mean_free_path_1e-16_ohm_m2": 34.6, "lowest_plasma_frequency_eV": 0.69, "highest_plasma_frequency_eV": 3.41, "resistivity_times_mean_free_path_along_best_axis_1e-16_ohm_m2": 13.3, "resistivity_times_mean_free_path_along_worst_axis_1e-16_ohm_m2": 211}, "ground_state": {"method": "r²SCAN+rVV10", "program": "dft", "energy_above_hull_meV_per_atom": 16, "magnetic_order": "none"}, "notes_on_the_results": {"notes": ["The plasma frequency is 3.41 eV along a, 0.86 at 26° from b and 0.69 at 5° from [01−1], with a root mean square of 2.07. On their own k-mesh, these sums have 0.53 states per eV and atom at the Fermi level.", "The resistivity times λ is 13.3 × 10⁻¹⁶ Ω m² along a, 145 at 28° from [1−1−1] and 211 at 8° from [01−1], with a harmonic mean of 34.6.", "Its free electrons move almost only along one direction. Such a metal often opens a gap by a Peierls distortion, which needs a larger cell or less symmetry than the relaxation allows.", "The remaining notes are on the crystal's structure and ground state.", "The crystal's relaxation moved far from the starting structure.", "By the formula's charges, there are holes on its Ag or its anions, which r²SCAN+rVV10 may spread too far. So the real crystal may have moments or a gap, as most other salts with such holes do in our calculations."]}, "run_times": {"this_property": ["r²SCAN+rVV10 single point with band energies, 6 runs (12 atoms, 180 k-points): from 17 s (bands at 505 k-points) to 53 s (bands at 320 k-points) on 16 vCPUs, summing to 2.9 min.", "BoltzTraP2, band interpolation and Boltzmann transport, 3 runs (12 atoms, 5 bands): from 4 s (142 irreducible k-points) to 8 s (1,010 irreducible k-points) on 4 vCPUs (AMD EPYC), summing to 16 s.", "Together these used 47 vCPU-minutes."]}}